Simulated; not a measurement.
{"formula": "Mg2RhIrO8", "space_group": "Cmmm", "property": "magnetocrystalline anisotropy and orbital moments", "method": {"name": "r²SCAN with spin–orbit coupling, by second variation with a local stand-in for r²SCAN's exchange–correlation kernel in the spins' response", "program": "dft", "known_error": "On 20 ferromagnetic metals in our tests, given their measured structures and orders, it had the measured easy direction for 15 and the anisotropy constant within a factor of two for 10, but another order can reverse its sign."}, "notes": ["These values belong to the calculated collinear order, which may well not be the real one, and another order would have others.", "The finest k-mesh has 3,072 points, with 81 empty bands and a smearing of 0.1 eV.", "An element's sites are numbered as they come in the structure.", "The remaining notes are on the crystal's structure and ground state.", "Without a U, r²SCAN can turn an insulating oxide or halide with moments into a metal.", "The magnetic orders were compared without spin–orbit coupling, which is strong on Rh, and can change which is lowest.", "r²SCAN can give a metal moments that are too large, or that the real one lacks, and can choose the wrong order."], "caution": "The crystal's structure or ground state is in some doubt; see the notes after the results.", "values": {"anisotropy_constant_MJ_per_m3": null}, "structure": {"cell": {"a": 6.406, "b": 6.575, "c": 6.143}, "sites": [["Mg", "4k", 0, 0, 0.2458], ["Rh", "2b", 0.5, 0, 0], ["Ir", "2c", 0.5, 0, 0.5], ["O", "4g", 0.2116, 0, 0], ["O", "4h", 0.2158, 0, 0.5], ["O", "8n", 0, 0.3124, 0.2559]], "relaxed_in": "r²SCAN", "starting_structure": "a calculated one from the Alexandria database"}, "ground_state": {"method": "r²SCAN", "program": "dft", "energy_above_hull_meV_per_atom": 100, "magnetic_order": "ferromagnetic", "kind_of_order_is_decided_in_this_method": false}, "notes_on_the_results": {"notes": ["None of the figures below is given as a value, since it is an oxide or a halide that comes out as a metal, which is often false and then spoils the anisotropy.", "Spin–orbit coupling is added to the collinear state by second variation. In r²SCAN the spin moments within atomic spheres are Rh 0.73, Ir 0.05, O1 0.37, O2 0.07 μB. The net spin moment gives μ₀M = 0.18 T. The magnetic atoms are taken to be those of Rh.", "The easiest direction comes out as a. Spins along b cost 0.55 meV per magnetic atom more, and along c, the hardest, 0.74. The barrier between the first two is K = 0.68 MJ/m³, to within about 0.20 from the k-points and their smearing.", "Orbital moments within atomic spheres, in second variation, with the spins along a and then along b, and positive where parallel to the atom's spin: Rh −0.007 and 0.005; Ir −0.038 and 0.002; O1 −0.002 and 0.010; O2 −0.021 and 0.006 μB.", "The remaining notes are on the crystal's structure and ground state.", "The magnetic order is undecided, since the lowest states are too close to rank with confidence."]}, "run_times": {"this_property": ["r²SCAN single point with force-theorem magnetic anisotropy, 2 runs (12 atoms, 384 k-points, spin-polarised): 45 s and 92 s (3,072-point k-mesh for the non-self-consistent bands) on 16 vCPUs (AMD EPYC).", "pymatgen, Ewald sums of magnetic dipoles: 1 s on 4 vCPUs (AMD EPYC).", "Together these used 37 vCPU-minutes."]}}